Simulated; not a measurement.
{"material": "amorphous Al₈₄Si₁₆ oxide", "family": "amorphous high-κ oxides", "design": {"base": "Al", "second": "Si", "second_percent": 16, "third": null, "third_percent": 0, "fourth": null, "fourth_percent": 0, "nitrogen": 0}, "nominal_atomic_percent": {"Al": 32.56, "O": 61.24, "Si": 6.2}, "method": "The learned potential PET-MAD-S 1.6 cooled 6 melts of about 98 atoms (starting temperature 3100 to 3600 K) at 69 to 79 K/ps, with its pressure corrected to DFT's, to 45% of their starting temperature, and then to 300 K in a few ps. r²SCAN+rVV10 then relaxed each glass's atoms and volume at 0 K. Springs kept the hot anions from pairing. So fast a quench leaves more disorder than a real glass has, and the composition may really crystallise or unmix. VASP then calculated the cells in r²SCAN+rVV10 at one k-point, without spin. A learned potential proposes how the ions follow a strain or a field, and directions in which it slides are pinned. That can leave one cell's modulus a fifth too high. The moduli are Voigt's averages, an upper bound. Neighbours are counted within 1.32 times the cation's usual distance to its three nearest anions, and their means are over the cations. The mean bond length averages each kind of bond's median. The formation energy is from the elements' crystals and molecules, with no correction. The electrons' responses are plain r²SCAN's. The spectrum is of independent electrons on a finer mesh, with the empty bands raised by HSE06's shift. Tauc's line is fitted where α is 30,000 to 200,000 per cm, and no gap is given where it ends well below the cells' lowest transitions. The index is at 633 nm, from ε∞ in a finite field, with that spectrum's dispersion.", "check_against_measurements": {"summary": "Against measurements on dense films and bulk glasses of oxides and oxynitrides, this method's mean error, and its root-mean-square error in a change, were: density 1% low and 5% (45 cases); Young's modulus 18% low and 21% (29 cases); index 1% high and 3% (34 cases); dielectric constant κ 3% low and 37% (76 cases); Tauc gap 13% low and 23% (31 cases, and 1 with no value). Over amorphous materials of all sorts, they were 1% high and 2% for 50 bond lengths, and 1% high and 13% for 53 coordination numbers. No formation energy or thermal conductivity was compared.", "properties": {"density": {"bar": "met", "least_change_taken_as_resolved": "12%"}, "Young's modulus": {"bar": "missed, with an error in a change of 21% (23% among films), against a bar of 11% and 64% for predicting no change", "least_change_taken_as_resolved": "26%"}, "refractive index": {"bar": "missed, with an error in a change of 4.1% among films, against a bar of 3.5% and 19% for predicting no change", "least_change_taken_as_resolved": "7%"}, "dielectric constant κ": {"bar": "missed, with an error in a change of 37% (45% among films), against a bar of 15% and 90% for predicting no change", "least_change_taken_as_resolved": "57%"}, "Tauc gap": {"bar": "missed, with an error in a change of 23%, against a bar of 9% and 39% for predicting no change", "least_change_taken_as_resolved": "26%"}, "mean bond length": {"bar": "missed, with an error in a change of 2.7% among films, against a bar of 2% and 22% for predicting no change", "least_change_taken_as_resolved": "4%"}, "mean coordination number": {"bar": "missed, with an error in a change of 13% (15% among films), against a bar of 10% and 69% for predicting no change", "least_change_taken_as_resolved": "17%"}}}, "density_g_per_cm3": {"mean": 3.008, "standard_error": 0.044, "cells": 6}, "youngs_modulus_gpa": {"mean": 136.14, "standard_error": 7.703, "cells": 6}, "refractive_index": {"mean": 1.641, "standard_error": 0.011, "cells": 4}, "static_dielectric_constant": {"mean": 7.806, "standard_error": 0.162, "cells": 4}, "tauc_gap_ev": {"mean": 5.773, "standard_error": 0.054, "cells": 4}, "mean_coordination": {"mean": 4.482, "standard_error": 0.036, "cells": 6}, "mean_bond_length_angstrom": {"mean": 1.78, "standard_error": 0.004, "cells": 6}, "formation_energy_ev_per_atom": {"mean": -3.16, "standard_error": 0.005, "cells": 6}, "neighbours": {"Al": {"O": {"number": 4.552, "median_distance_angstrom": 1.805}}, "O": {"Al": {"number": 2.428, "median_distance_angstrom": 1.805}, "Si": {"number": 0.411, "median_distance_angstrom": 1.634}}, "Si": {"O": {"number": 4.111, "median_distance_angstrom": 1.634}}}, "spectrum": {"note": "Near and below the gap it includes the defect states that so fast a quench leaves.", "photon_energy_ev": [4.8, 5.3, 5.8, 6.3, 6.8, 7.3, 7.8, 8.3, 8.8], "epsilon_2": [0.0, 0.004, 0.026, 0.069, 0.166, 0.3, 0.542, 0.712, 0.893]}, "notes_on_the_results": {"remarks": ["HSE06's highest filled and lowest empty levels at Γ, which may be a defect's, lie 4.54, 5.57, 5.50, 5.43 eV apart in the cells. It puts the six levels on each side of the gap 1.14 eV further apart, on average, than r²SCAN does.", "Tauc's line is fitted to the cells' mean r²SCAN spectrum of independent electrons, raised by that much, where α is 30,000 to 200,000 cm⁻¹. α first reaches 10,000 cm⁻¹ at 6.20 eV and 100,000 cm⁻¹ at 7.70 eV.", "The cells' own indices are 1.646, 1.668, 1.622, 1.626, and those cells' mean density is 3.008 g/cm³."]}, "run_times": ["melt and quench on the learned potential PET-MAD-S 1.6, 6 runs (98 atoms): 2,680 to 3,537 s each on 4 vCPUs (Intel Xeon).", "r²SCAN+rVV10 relaxation in VASP, 6 runs (98 atoms): 177 to 312 s each on 16 vCPUs (AMD EPYC, Intel Xeon).", "r²SCAN response to a field in VASP, 4 runs (98 atoms): 409 to 612 s each on 16 vCPUs (AMD EPYC, Intel Xeon).", "r²SCAN+rVV10 force constants in VASP, 4 runs (98 atoms): 365 to 500 s each on 16 vCPUs (AMD EPYC, Intel Xeon).", "r²SCAN+rVV10 elastic constants in VASP, 6 runs (98 atoms): 438 to 935 s each on 16 vCPUs (AMD EPYC, Intel Xeon).", "HSE06 levels in VASP, 4 runs (98 atoms): 93 to 107 s each on 16 vCPUs (AMD EPYC).", "r²SCAN optical spectrum in VASP, 4 runs (98 atoms): 252 to 615 s each on 16 vCPUs (AMD EPYC, Intel Xeon)."]}